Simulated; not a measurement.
{"formula": "Y5Ge3O", "space_group": "P6_3/mcm", "property": "barrier to an atom's migration", "of": {"atom": "O", "mechanism": "vacancy", "path": "the easiest"}, "method": {"name": "r²SCAN in a supercell, on paths from nudged elastic bands in the learned potential PET-MAD", "program": "The DFT code, with UPET 0.3.1 and ASE 3.30 for the paths", "known_error": ""}, "notes": ["The barrier is the least energy, above the lowest form of one isolated vacancy, at which the hops that were found join into an endless path. The energy to make the vacancy, its binding to other defects, and zero-point motion are left out.", "The supercell has 54 atoms and repeats every 10.5 Å, with the crystal's lattice held. The vacancy is neutral, since the crystal is a metal.", "The potential's own figures and the size corrections come from structures that the learned potential PET-MAD relaxed and DFT didn't. The potential was trained on r²SCAN.", "Each energy has its own size correction, for the strain between the defect and its periodic copies, which the potential finds in a cell of 216 atoms.", "The search follows a limited number of forms and hops, and can miss a lower path.", "Fixed settings of the search for hops, unless a run says otherwise: BFGS relaxes the defect's forms to 0.015 eV/Å or for 150 steps, whichever comes first. Each hop is first relaxed halfway along, in up to 5 of the roomiest ways past the atoms in between. Only hops that may bear on a barrier, and a few more, get a band, by one of those ways. Another way gets one only if its middle lies below that band's top, so a lower way can be missed. A band starts with 5 to 9 images between its ends, and has springs of 1 eV/Å² and the improved tangent. FIRE moves it to 0.3 eV/Å or for 25 steps, and then, with its top image climbing and looser limits for the others, to 0.04 eV/Å or for 80 steps. A band that passes a resting place is split there. A top image that hasn't settled is then moved on its own, by BFGS. A hop is given up if its ends relax to other places, if over 0.12 eV/Å is left on its top image, or if an atom jumps over 2.2 Å between images. In a larger cell BFGS relaxes each form and saddle to 0.01 eV/Å or for 110 steps, with a saddle kept from moving along its unstable mode, or along its band if none is found. It counts as lost there if its fastest atom's distance to one of its 4 nearest neighbours changes by over 0.3 Å. Any band still running 120 minutes into the search is stopped, and so is any relaxation at 180 minutes.", "Fixed settings of the denser bands in PET-MAD: up to 12 hops that still have no saddle, and may decide the easiest path or the barrier that was asked for, get such bands from two starts, and keep the lower. Those have 7 to 35 images between their ends, whatever number the run has set, and springs of 5 eV/Å². FIRE moves them whole for up to 250 steps, and only then do their top images climb, by BFGS. They are given up 220 minutes into the search, and in this potential the search's other two limits on time are 180 minutes longer than usual.", "Fixed settings of DFT's correction of a hop: it takes up to 10 quasi-Newton steps, which start from the potential's force constants and move no atom over 0.2 Å. They end once the next is predicted to change the energy by under 0.02 eV, or 0.06 after the last that is allowed, and that change is added. A saddle whose first forces reach 0.15 eV/Å (rms) is also tested by a step off it, if any step is left."], "structure": {"cell": {"a": 8.433, "c": 6.286}, "sites": [["Y", "4d", "1/3", "2/3", 0], ["Y", "6g", 0.2306, 0, 0.25], ["Ge", "6g", 0.6024, 0, 0.25], ["O", "2b", 0, 0, 0]], "relaxed_in": "r²SCAN", "starting_structure": "a guess, made by putting other elements into another crystal's structure, and relaxing or resizing it with learned potentials"}, "values": {"barrier_eV": 1.87, "path_crosses_the_crystal": "along c", "hops_calculated_in_DFT": [{"between": "two O sites", "length_Å": 3.14, "direction": "along c", "saddle_above_the_lowest_form_eV": 1.87}], "neighbours_of_the_moving_atom": {"at_the_limiting_saddle": "3 Y at 2.09 Å", "nearest_other_atom_there": "Ge at 3.37 Å", "nearest_Y_there_had_they_not_moved": "1.95 Å", "nearest_Y_when_it_is_on_its_lattice_site": "6 at 2.50 Å"}, "size_correction_in_the_barrier_eV": 0.02, "by_the_learned_potential_alone": {"barrier_eV": 1.47, "energies_along_the_limiting_hop_without_size_correction_eV": [0.0, 0.41, 1.11, 1.45, 1.05, 0.39, 0.01], "limiting_hop_bows_by_Å": 0.0}}, "ground_state": {"method": "r²SCAN", "program": "dft", "energy_above_hull_meV_per_atom": 7, "magnetic_order": "none"}, "notes_on_the_results": {"notes": ["For the vacancy, DFT's energy is that of a structure which the potential relaxed and DFT didn't, since DFT's forces on it were already small.", "On the potential's vacancy and saddle, r²SCAN found forces of 0.08 eV/Å (rms). Relaxing the saddle in r²SCAN moved atoms by up to 0.05 Å. That took 1 step for the saddle.", "No barrier is given for all three directions, since O's sites don't join up in all three directions by hops of up to 6.3 Å, the longest that the search follows.", "In the supercell the potential has 1.45 eV for the saddle that limits its own easiest path, and on the same structures, with no atom moved, a second potential, PET-OMat, has 1.08 eV."]}, "run_times": {"this_property": ["The learned potential PET-MAD, relaxations and nudged elastic bands for a vacancy's hops, then single points of the smaller cell in PET-OMat (53 atoms, at least 1 path, minima and saddles relaxed again with 215 atoms): 1.9 min on 16 vCPUs (AMD EPYC).", "The learned potential PET-MAD, finite-difference Hessian to precondition DFT's steps, 2 runs (53 atoms): 39 to 46 s each on 4 vCPUs (AMD EPYC).", "r²SCAN single point, 3 runs (53 atoms, 54 k-points): 21 to 49 s each on 16 vCPUs (AMD EPYC), summing to 1.8 min.", "Together these used 65 vCPU-minutes."]}}